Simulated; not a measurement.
{"formula": "EuNbO3", "space_group": "Imma", "property": "surface energy and work function", "of": {"face": "(1 1 0)", "termination": "half a plane of Nb, with O at 1.00 Å beneath it as cut"}, "method": {"name": "r²SCAN on a slab", "program": "dft", "known_error": "In our r²SCAN tests on four faces of Fe and Ni, work functions were 0.25 to 1.0 eV too low, and Fe's mean surface energy matched measurement; other magnets' are untested."}, "notes": ["The slab was started in the crystal's magnetic order, and no other was tried at the face.", "The surface stress is rough: in our test on one face of a metal, it went from 0.8 to 1.9 N/m with the mesh and the thickness.", "The moments are sizes, for each element's outermost atoms, however deep those lie. Each is within a sphere whose radius is about 0.4 of its atom's shortest bond, so a change in that bond at the face changes the value by that alone.", "The cut leaves half of one plane on each side, and a face that ends in a whole plane can have very different values.", "The cut breaks 21.4 Eu–O (2.63 to 3.05 Å) and 10.7 Nb–O (2.03 Å) bonds per nm², for the two new faces together.", "The slab is bare and stoichiometric. A learned potential (PET-OMat) chose its cut and starting positions, from which r²SCAN relaxed it, with its middle held. A reconstruction may have been missed, and no other thickness was tried.", "The remaining notes are on the crystal's structure and ground state.", "r²SCAN puts Eu's filled 4f levels too high, which narrows the gap of a compound of divalent Eu or closes it, and its volume can be 5% too small.", "Without a U, r²SCAN can turn an insulating oxide or halide with moments into a metal.", "r²SCAN can choose the wrong magnetic order in a metal."], "caution": "Some of these results are doubtful; see the notes after them.", "values": {"surface_energy_J_per_m2": 1.33, "work_function_eV": 2.43, "tensile_surface_stress_averaged_over_directions_N_per_m": 1.1, "outer_atoms_move_out_from_slab_middle_A": {"Nb": -0.62}, "moment_within_spheres_of_topmost_atoms_μB": {"Eu": 6.56}, "their_moment_within_spheres_in_the_crystal_μB": {"Eu": 6.71}}, "structure": {"cell": {"a": 5.668, "b": 7.99, "c": 5.722}, "sites": [["Eu", "4e", 0, 0.25, 0.4931], ["Nb", "4a", 0, 0, 0], ["O", "4e", 0, 0.25, 0.9363], ["O", "8g", 0.25, 0.0339, 0.25]], "relaxed_in": "r²SCAN", "starting_structure": "a measured one from the Crystallography Open Database", "slab": {"atoms": 60, "thickness_A": 13.9, "surface_cell": {"a": 5.67, "b": 9.88, "gamma": 90.6}}}, "ground_state": {"method": "r²SCAN", "program": "dft", "energy_above_hull_meV_per_atom": 22, "magnetic_order": "ferromagnetic", "kind_of_order_is_decided_in_this_method": false}, "notes_on_the_results": {"notes": ["Those differ slightly, which adds to the error of any difference between the runs, and can by itself fail a check.", "Relaxing forms new Nb–O bonds of 2.04 Å in place of severed ones.", "It moves O atoms by up to 1.6 Å, so the values are of a face that has rearranged, and may no longer end as it was cut.", "Another cut of this face gives 1.36 J/m², as the mean of its two sides.", "The remaining notes are on the crystal's structure and ground state.", "The magnetic order is undecided, since the lowest states are too close to rank with confidence."]}, "run_times": {"this_property": ["The learned potential PET-OMat, first guess at the structure, which DFT may not use (10 atoms): 6 s on 4 vCPUs (AMD EPYC).", "The learned potential PET-OMat, screening and relaxations of candidate slabs, 3 runs (at most 96 atoms): from 2.1 min (1 face) to 5.9 min (12 faces) on 16 vCPUs (AMD EPYC), summing to 11 min.", "r²SCAN relaxation in a fixed cell (30 atoms, 49 k-points, spin-polarised, cell with vacuum, 5 steps): 9.3 min on 16 vCPUs (AMD EPYC).", "r²SCAN single point (30 atoms, 100 k-points, spin-polarised, cell with vacuum): 6.7 min on 16 vCPUs (Intel Xeon).", "r²SCAN single point, 6 runs (spin-polarised): from 44 s (10 atoms, 1,700 k-points) to 7.0 min (60 atoms, 60 k-points, cell with vacuum) on 16 vCPUs, summing to 23 min.", "r²SCAN relaxation in a fixed cell, 3 runs (60 atoms, 28 k-points, spin-polarised, cell with vacuum): from 3.2 min (7 steps) to 9.3 min (9 steps) on 16 vCPUs, summing to 21 min.", "Together these used 19 vCPU-hours.", "These runs were for 4 cuts of its faces together."]}}